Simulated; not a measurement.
{"formula": "Cu2O", "space_group": "Pn-3m", "property": "surface energy and band edges", "of": {"face": "(2 2 1)", "terminations": ["half a plane of Cu, with O at 0.35 Å beneath it as cut", "half a plane of Cu, with O at 0.35 Å beneath it as cut"]}, "method": {"name": "r²SCAN on a slab", "program": "dft", "known_error": "In our r²SCAN tests on ten faces, ionisation energies were 0.8 eV too low on average and up to 1.7 (MgO and ZnO), and seven faces' affinities 0.4 eV off on average and up to 1.2; the surface energy is untested."}, "notes": ["The cut leaves half of one plane on each side, and a face that ends in a whole plane can have very different values. The measurements needn't be of this ending.", "The cut breaks 7.4 Cu–O (1.84 Å) bonds per nm², for the two new faces together.", "The slab's two sides end in the same planes, but their atoms may lie differently, so its energy and stress are their means, and any pair of numbers has one for each.", "The slab is bare and stoichiometric. A learned potential (PET-OMat) chose its cut and starting positions, from which r²SCAN relaxed it, with its middle held. A reconstruction may have been missed.", "The remaining notes are on the crystal's structure and ground state.", "r²SCAN binds monovalent Cu in oxides too weakly against divalent Cu and the metal, by about 0.1 eV for each Cu atom in our test against measurement. So it makes Cu₂O unstable against CuO and Cu, though the real one is stable.", "r²SCAN puts Cu's and Ag's filled d levels too high, so such a compound's gap is typically 0.8 to 1.5 eV too narrow, and can close."], "caution": "Some of these results are doubtful; see the notes after them.", "values": {"mean_surface_energy_J_per_m2": 0.84, "ionisation_energy_eV": [4.91, 4.91], "electron_affinity_eV": [4.12, 4.12], "mean_tensile_surface_stress_averaged_over_directions_N_per_m": 0.7, "outer_atoms_move_out_from_slab_middle_A": [{"Cu": -1.01}, {"Cu": -1.01}]}, "measured": ["The measured ionisation energy is 5.78 eV, on the (111) face, with a (1×1) surface, at 90 K, by laser photoemission, on a natural crystal (Tanimura et al., arXiv:1909.08440, 2019).", "A measured value depends on the face, and on how clean and flat the surface was.", "Measured on Cu2O (cuprite, Pn-3m): electron affinity 3.2 eV.", "Measured on Cu2O (cuprite, Pn-3m): electron affinity 3.1 eV (300 K, approximate).", "Measured on Cu2O (Pn-3m): ionisation energy 5.4 eV.", "Measured on Cu2O (Pn-3m): ionisation energy 5.15 eV (photoemission threshold)."], "structure": {"origin_choice": 2, "cell": {"a": 4.246}, "sites": [["Cu", "4b", 0, 0, 0], ["O", "2a", 0.25, 0.25, 0.25]], "relaxed_in": "r²SCAN", "starting_structure": "a measured one from the Crystallography Open Database", "slab": {"atoms": 144, "thickness_A": 17.0, "surface_cell": {"a": 9.49, "b": 12.01, "gamma": 108.4}}}, "ground_state": {"method": "r²SCAN", "program": "dft", "energy_above_hull_meV_per_atom": 27, "magnetic_order": "none"}, "notes_on_the_results": {"notes": ["Relaxing forms new Cu–O bonds of 1.88 Å in place of severed ones.", "It moves Cu atoms by up to 2.0 Å, so the values are of a face that has rearranged, and may no longer end as it was cut.", "HSE06 wasn't run on this slab, and so gives no band edges, but it gives the crystal a gap of 2.03 eV."]}, "run_times": {"this_property": ["The learned potential PET-OMat, screening and relaxations of candidate slabs, 3 runs (at most 128 atoms): from 2.2 min (1 face) to 6.5 min (8 faces) on 16 vCPUs (AMD EPYC), summing to 14 min.", "r²SCAN relaxation in a fixed cell, 6 runs (cell with vacuum): from 6.2 min (60 atoms, 12 k-points, 5 steps) to 59 min (144 atoms, 6 k-points, 5 steps) on 16 vCPUs (Intel Xeon), summing to 2.3 h.", "r²SCAN single point, 9 runs: from 35 s (12 atoms, 216 k-points) to 26 min (144 atoms, 9 k-points, cell with vacuum) on 16 vCPUs (Intel Xeon), summing to 74 min.", "r²SCAN single point, 3 runs: from 60 s (12 atoms, 240 k-points) to 2.0 min (60 atoms, 6 k-points, cell with vacuum) on 4 vCPUs (Intel Xeon), summing to 4.2 min.", "r²SCAN single point with band energies, 3 runs (cell with vacuum): from 5.7 min (84 atoms, 20 k-points, bands at 16 k-points) to 47 min (144 atoms, 9 k-points, bands at 14 k-points) on 16 vCPUs (Intel Xeon), summing to 65 min.", "r²SCAN single point with band energies (6 atoms, 256 k-points, bands at 1 k-point): 4 s on 4 vCPUs (Intel Xeon).", "HSE06 single point, 2 runs: 7 s (6 atoms, 256 k-points) and 1.9 h (60 atoms, 6 k-points, cell with vacuum) on 16 vCPUs (Intel Xeon).", "HSE06 single point (60 atoms, 6 k-points, cell with vacuum): 21 min on 32 vCPUs (Intel Xeon).", "Together these used 119 vCPU-hours.", "These runs were for 3 cuts of its faces together."]}}